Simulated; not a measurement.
{"formula": "Na4HgPt3O8", "space_group": "C2/m", "property": "orbital make-up of the electronic states", "method": {"name": "r²SCAN, with Löwdin's projections of the states", "program": "our DFT code", "known_error": "In our tests on 61 crystals, our DFT code and VASP agreed within 0.05 eV on a centre and 1 point on a share nine times in ten, but another choice of orbitals often changes a share by 10 to 60% of itself, and typically moves a centre by 0.1 eV, or by 0.3 for an early metal's d and 0.7 for a metal's p."}, "notes": ["Our DFT code projects the states on free atoms' orbitals, made orthogonal by Löwdin's method, and our own script averages over energy, so counts and shares are approximate.", "A shell's centre is the mean energy of the middle 80% of its filled states, over all its element's atoms, and its marks are the means around their 10% and 90% points. Its count includes its share of the bonds, so a formally empty shell has one too.", "What a shell has below the lowest energy that is counted, as in the 2s bands of N, O and F, is left out, so its count can be short.", "Energies are from the valence-band top, and states are counted down to −12 eV, or −17 for Hg 5d. A shell may have gaps between its marks, so its centre is a mean and needn't be a level. Weight in a distant band can pull a mark far out, and the centre too.", "The shares of the highest filled and the lowest empty state are means over any states that are degenerate with them. Those within 0.3 eV can differ, since a flatter band nearby can outweigh that state.", "The rest of the states lies in shells that aren't named, such as most elements' outer s, or in no orbital, as between the atoms. At the lowest empty state it is so large that the named shells are a poor description. Most metals' empty p shells aren't projected on, so their neighbours' counts and shares take in part of that weight.", "These states are calculated without spin–orbit coupling, which would split Hg 5d and Pt 5d.", "The remaining notes are on the crystal's structure and ground state.", "In our tests on compounds of Rh, Ir, Pd, Pt or Au with oxygen or a halogen, the gap in r²SCAN was typically 30 to 50% narrower than HSE06's, which may itself be too wide."], "structure": {"cell": {"a": 11.664, "b": 6.305, "c": 6.042, "beta": 116.27}, "sites": [["Na", "2a", 0, 0, 0], ["Na", "2b", 0, 0.5, 0], ["Na", "4f", 0.25, 0.25, 0.5], ["Hg", "2c", 0, 0, 0.5], ["Pt", "2d", 0, 0.5, 0.5], ["Pt", "4e", 0.25, 0.25, 0], ["O", "4i", 0.2113, 0, 0.1743], ["O", "4i", 0.2621, 0, 0.7954], ["O", "8j", 0.0593, 0.277, 0.7688]], "relaxed_in": "r²SCAN", "starting_structure": "a calculated one from the Alexandria database"}, "values": {"filled_shells": {"Hg 5d": {"electrons_per_atom": 9.9, "centre_eV": -6.25, "lower_mark_eV": -7.2, "upper_mark_eV": -3.7}, "Pt 5d": {"electrons_per_atom": 7.9, "centre_eV": -3.3, "lower_mark_eV": -6.8, "upper_mark_eV": -0.6}, "O 2p": {"electrons_per_atom": 5.0, "centre_eV": -3.85, "lower_mark_eV": -6.8, "upper_mark_eV": -0.9}}, "shares_within_0.3_eV_of_the_valence_band_top_percent": {"Pt 5d": 48, "O 2p": 47, "Hg 5d": 2, "the rest": 3}, "shares_within_0.3_eV_of_the_conduction_band_bottom_percent": {"Pt 5d": 43, "O 2p": 30, "the rest": 27}, "shares_of_the_highest_filled_state_percent": {"Pt 5d": 56, "O 2p": 42, "the rest": 2}, "shares_of_the_lowest_empty_state_percent": {"Pt 5d": 39, "O 2p": 22, "the rest": 40}}, "ground_state": {"method": "r²SCAN", "program": "our DFT code", "energy_above_hull_meV_per_atom": 62, "magnetic_order": "none"}, "run_times": {"this_property": ["Our DFT code, r²SCAN single point with density of states (16 atoms, 5×5×5 k-mesh, 1,210-point k-mesh for the density of states): 48 s on 16 vCPUs (Intel Xeon)."]}}